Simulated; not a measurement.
{"formula": "Ba2AgZrSe5", "space_group": "Cmc2_1", "property": "orbital make-up of the electronic states", "method": {"name": "r²SCAN+rVV10, with Löwdin's projections of the states", "program": "our DFT code", "known_error": "In our tests on 61 crystals, our DFT code and VASP agreed within 0.05 eV on a centre and 1 point on a share nine times in ten, but another choice of orbitals often changes a share by 10 to 60% of itself, and typically moves a centre by 0.1 eV, or by 0.3 for an early metal's d and 0.7 for a metal's p."}, "notes": ["Our DFT code projects the states on free atoms' orbitals, made orthogonal by Löwdin's method, and our own script averages over energy, so counts and shares are approximate.", "A shell's centre is the mean energy of the middle 80% of its filled states, over all its element's atoms, and its marks are the means around their 10% and 90% points. Its count includes its share of the bonds, so a formally empty shell has one too.", "Energies are from the Fermi level, and states are counted down to −12 eV, or −17 for Ba 5p, Zr 4d and Se 4p. A shell may have gaps between its marks, so its centre is a mean and needn't be a level. Weight in a distant band can pull a mark far out, and the centre too.", "Densities of states are of both spins, and are converged to about 5%, except beside narrow peaks and in dips. Those at the Fermi level are averaged over about 0.1 eV, so beside a steep edge they take in its tail.", "The rest of the states lies in shells that aren't named, such as most elements' outer s, or in no orbital, as between the atoms. Most metals' empty p shells aren't projected on, so their neighbours' counts and shares take in part of that weight.", "The empty d shell of Ba is projected on for the shares, and not for the counts.", "The d shell of Ba is wide enough to take in part of the neighbours' states, so its weight at the Fermi level can be too high.", "These states are calculated without spin–orbit coupling, which would split Ba 5p and Se 4p."], "values": {"filled_shells": {"Ag 4d": {"electrons_per_atom": 9.7, "centre_eV": -3.9, "lower_mark_eV": -4.7, "upper_mark_eV": -1.9}, "Ba 5p": {"electrons_per_atom": 6.0, "centre_eV": -12.46, "lower_mark_eV": -13.3, "upper_mark_eV": -11.4}, "Zr 4d": {"electrons_per_atom": 2.6, "centre_eV": null, "lower_mark_eV": null, "upper_mark_eV": -1.4}, "Se 4p": {"electrons_per_atom": 4.9, "centre_eV": -2.09, "lower_mark_eV": -4.0, "upper_mark_eV": -0.6}}, "states_at_the_fermi_level_per_eV_per_atom": 0.38, "mean_states_per_eV_per_atom_in_ranges_from_the_fermi_level": {"−1.5 to 0 eV": 0.82, "−0.3 to 0 eV": 0.46, "0 to 0.3 eV": 0.28, "0 to 1.5 eV": 0.12}, "shares_at_the_fermi_level_percent": {"Se 4p": 77, "Ag 4d": 12, "Zr 4d": 3, "Ba 5d": 3, "the rest": 4}, "states_at_the_fermi_level_per_eV_per_atom_of_its_element": {"Ag 4d": 0.43, "Ba 5d": 0.052, "Zr 4d": 0.12, "Se 4p": 0.53}}, "structure": {"cell": {"a": 4.116, "b": 18.594, "c": 13.094}, "sites": [["Ag", "4a", 0, 0.0466, 0], ["Ba", "4a", 0, 0.3721, 0.1213], ["Ba", "4a", 0, 0.3826, 0.7474], ["Zr", "4a", 0, 0.2969, 0.4252], ["Se", "4a", 0, 0.0046, 0.6779], ["Se", "4a", 0, 0.1557, 0.4318], ["Se", "4a", 0, 0.1958, 0.0663], ["Se", "4a", 0, 0.2071, 0.7879], ["Se", "4a", 0, 0.4455, 0.3877]], "relaxed_in": "r²SCAN+rVV10", "starting_structure": "a calculated one from the Alexandria database"}, "ground_state": {"method": "r²SCAN+rVV10", "program": "our DFT code", "energy_above_hull_meV_per_atom": 78, "magnetic_order": "none"}, "notes_on_the_results": {"notes": ["Part of Zr 4d lies far down, among the s bands, which pull its lower mark down to −8.7 eV, and can pull its centre too, which comes out at −2.96 eV, so neither is given as a value.", "Within 1.5 eV of the Fermi level the density of states, per eV and atom and averaged over about 0.1 eV, is highest (1.28) at −1.15 eV. It stays above half of that from −2.28 to −0.68 eV, which reaches beyond those 1.5 eV. Within 1.5 eV of the Fermi level it is lowest (0.003) at +0.70 eV."]}, "run_times": {"this_property": ["Our DFT code, r²SCAN+rVV10 single point with density of states, 2 runs (18 atoms, 243 k-points, 1,280-point k-mesh for the density of states): 7.7 to 8.5 min each on 16 vCPUs (Intel Xeon).", "Of these, the runs added for the analysis of the shells (methods run: r²SCAN+rVV10) used 2.1 vCPU-hours.", "Of these, the runs added for the analysis of the Fermi level (methods run: r²SCAN+rVV10) used 2.3 vCPU-hours.", "A calculation may also rest on runs that weren't added for it."]}}